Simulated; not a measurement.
{"formula": "CsRbPtTe2", "space_group": "Imm2", "property": "spin–orbit splittings at the band edges", "method": {"name": "r²SCAN with spin–orbit coupling", "program": "dft", "known_error": "In our tests on 11 semiconductors with no atom heavier than tellurium, r²SCAN's split-off energies were typically 5% under the measured ones (in Carrier and Wei, arXiv:cond-mat/0403409), while its gaps are usually too narrow, and its spin splittings have had only one test against measurement (Sakano et al., arXiv:1205.3005)."}, "notes": ["The bands, and so the gap, were made self-consistent with spin–orbit coupling, with no atom moved.", "Coordinates of k are in the reciprocal axes of the conventional cell.", "The remaining notes are on the crystal's structure and ground state.", "Without spin–orbit coupling, a narrow gap in r²SCAN+rVV10 of a compound of Sb, Te, Hg or Tl can be too wide as well as too narrow."], "values": {"r²SCAN_gap_without_the_coupling_eV": 1.16, "r²SCAN_gap_with_the_coupling_eV": 1.1, "valence_top_at": "near k = (0, 0.03, 0)", "conduction_bottom_at": "near k = (0.26, 0.51, 0)", "valence_spin_splitting_meV": 14, "valence_spin_splitting_coefficient_α_eV_Å": 0.34, "conduction_spin_splitting_meV": 8}, "structure": {"cell": {"a": 4.017, "b": 8.224, "c": 10.917}, "sites": [["Cs", "2a", 0, 0, 0], ["Rb", "2a", 0, 0, 0.4021], ["Pt", "2b", 0, 0.5, 0.1982], ["Te", "4d", 0, 0.2112, 0.698]], "relaxed_in": "r²SCAN+rVV10", "starting_structure": "a calculated one from the Open Quantum Materials Database"}, "ground_state": {"method": "r²SCAN+rVV10", "program": "dft", "energy_above_hull_meV_per_atom": 7, "magnetic_order": "none"}, "notes_on_the_results": {"notes": ["Without the coupling, neither edge is a threefold level that lies clear of the other bands, so no split-off energy is given.", "Spins at the valence edge: the band's two branches lie 14 meV apart. The edge lies 0.021 Å⁻¹ from Γ, where time reversal makes them meet, and 4.5 meV higher than the band there. Near Γ they part by 2αk, with a linear coefficient α of 0.34 eV Å along [0 1 0], 0.23 along [1 0 0], and next to nothing at right angles to both. The spins turn the opposite way to k as k goes round the point, in Dresselhaus's pattern. Their component along any one axis makes up at most 71% of their squared length, with each direction of k weighted by its splitting squared. Rashba's pattern makes up 5% of the spins' squared length, with the same weights.", "Spins at the conduction edge: the band's two branches lie 8.2 meV apart. The edge is a valley away from the k-points at which time reversal makes them meet, so it has no linear coefficient."]}, "run_times": {"this_property": ["r²SCAN single point, 2 runs (5 atoms): 8 s (72 k-points) and 20 s (288 k-points) on 4 vCPUs (Intel Xeon).", "r²SCAN single point with band energies, 3 runs (5 atoms, 72 k-points): from 19 s (bands at 72 k-points) to 30 s (bands at 48 k-points) on 4 vCPUs (Intel Xeon), summing to 75 s.", "r²SCAN+SOC single point with band energies (5 atoms, 72 k-points, with a search for the band edges over many further k-points): 12 s on 16 vCPUs (AMD EPYC).", "Together these used 10 vCPU-minutes."]}}